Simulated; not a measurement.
{"formula": "Er3Ni6Ga2", "space_group": "Im-3m", "property": "plasma frequency and Fermi velocity", "method": {"name": "r²SCAN", "program": "Our DFT code and BoltzTraP2 26.3.1", "known_error": "In our tests on 28 metals, its plasma frequencies missed the measured ones by 13% in the median and were mostly too high, most of all in the magnets Fe and FeSn, at 1.7 and 2.6 times the measured."}, "notes": ["BoltzTraP2 interpolated the bands from 413 irreducible k-points. The sums over the Fermi surface are at 300 K, without spin–orbit coupling. The plasma frequency is Drude's, unscreened. All electrons are taken to have one mean free path λ, which isn't calculated. Correlations that make electrons heavier are left out.", "The remaining notes are on the crystal's structure and ground state.", "Er is calculated as trivalent, with its 4f electrons held in the core, so their moment and levels are left out. Its PAW file is pslibrary's, regenerated with an added f projector that was set by agreement with VASP."], "values": {"plasma_frequency_eV": 2.2, "rms_fermi_velocity_1e5_m_per_s": 2.21, "resistivity_times_mean_free_path_1e-16_ohm_m2": 25.8}, "structure": {"cell": {"a": 8.77}, "sites": [["Er", "12e", 0.293, 0, 0], ["Ni", "24h", 0, 0.3364, 0.3364], ["Ga", "8c", 0.25, 0.25, 0.25]], "relaxed_in": "r²SCAN", "starting_structure": "a calculated one from the Materials Project"}, "ground_state": {"method": "r²SCAN", "program": "our DFT code", "energy_above_hull_meV_per_atom": 0, "magnetic_order_without_4f_moments": "none"}, "notes_on_the_results": {"notes": ["On their own k-mesh, these sums have 0.58 states per eV and atom at the Fermi level."]}, "run_times": {"this_property": ["Our DFT code, r²SCAN single point with band energies, 9 runs (22 atoms, 6×6×6 k-mesh): from 10 s (bands at 16 k-points) to 63 s (bands at 320 k-points) on 16 vCPUs (AMD EPYC), summing to 6.2 min.", "BoltzTraP2, band interpolation and Boltzmann transport, 5 runs (22 atoms, 11 bands): from 5 s (16 irreducible k-points) to 12 s (413 irreducible k-points) on 4 vCPUs (AMD EPYC), summing to 32 s.", "Together these used 1.7 vCPU-hours."]}}